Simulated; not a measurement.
{"material": "amorphous SiO₂/largely crystalline HfO₂ with an oxide layer of 75% Zr and 25% Nd", "family": "dipole layers between amorphous silica and largely crystalline hafnia", "design": {"dopant": "Zr", "codopant": "Nd", "share": 25}, "added_cations_1e14_per_cm2": {"Nd": 1.81, "Zr": 5.44}, "method": "Learned potentials made this structure. NEP89 quenched the two films, and PET-MAD relaxed them, and then, with every mass set to 25 u, melted the middle of the stack at 5000 K, held it at 3200 K for 4.5 ps, cooled it to 1400 K in 9 ps and then to 100 K, and relaxed it. r²SCAN in our DFT code at 500 eV (PAW, Γ point, dipole correction) then relaxed it for up to 12 steps, towards 0.12 eV/Å. Atoms tagged 0 stayed where the potentials put them, and those tagged 2 moved as one body. The undoped stacks' and crystalline oxides' values were calculated beforehand in our DFT code, with the same PAW files. A threshold shift is the vacuum step of a blank, which is the same stack with a layer of HfO₂, less this stack's. The learned potential is poor for open 4f shells, so it melted La in place of Nd, and only the DFT relaxation tells the two apart. There Nd is trivalent, with its 4f electrons held in the core, so their levels are left out of the gap.", "check_against_measurements": "This method missed its check: for six elements, differences between mean shifts were 0.32 V off, where 0.25 was allowed and predicting no change gives 0.44. That supports a large change's direction, and not its size. The other quantities are unchecked. No measured shift was compared for Nd. No measured shift was compared for Zr.", "limits": "There is no silicon channel, gate metal or fixed charge, and the layer was put at the interface by hand. The potentials have no explicit long-range electrostatics. PET-MAD's energies favour large dipoles more than r²SCAN's do, so it probably exaggerates differences between layers. The slab's free faces can set its gap. The melt's height is fixed by an assumed volume for each oxide, which the added thickness mostly repeats.", "note": "This is one small glass. Its step scatters from glass to glass by 0.6 to 1.2 V, depending on the layer, so only the mean of many is a prediction. A state's shares are as our DFT code divides it among the atoms, and another division would give other shares.", "caution": "Some of these results are doubtful; see the notes after them.", "zero_of_the_shifts": "The blank only adds HfO₂ to HfO₂, which should shift nothing, yet its vacuum step lies 0.26 ± 0.05 V from that of the stack with no layer, for an unknown cause. So the zero of these shifts is unsure by about that much, and those from the blank were mostly more negative than the measured ones. This layer's mean shift is negative from the blank and positive from the stack with no layer, so the calculation doesn't show which way it moves a threshold.", "threshold_shift_of_all_cells_V": {"mean": -0.208, "standard_error": 0.073, "cells": 128, "mean_from_the_stack_with_no_layer": 0.056}, "r2SCAN": {"vacuum_step_hafnia_less_silica_eV": -0.99, "slab_gap_eV": 4.226, "highest_filled_state_shares": {"O": 0.95, "Si": 0.0, "Hf": 0.05, "Zr": 0.0, "Nd": 0.0}, "lowest_empty_state_shares": {"O": 0.38, "Si": 0.01, "Hf": 0.25, "Zr": 0.35, "Nd": 0.01}, "threshold_shift_V": 0.074, "largest_force_left_eV_per_angstrom": 0.076, "dopants": {"Nd": {"effective_coordination_number": 4.44, "oxygen_bond_angstrom": 2.353, "share_of_its_oxygens_on_Si": 0.75, "share_of_its_oxygens_on_Hf": 0.38}, "Zr": {"effective_coordination_number": 5.12, "oxygen_bond_angstrom": 2.071, "share_of_its_oxygens_on_Si": 0.36, "share_of_its_oxygens_on_Hf": 0.6}}, "Si_O_Si_bridges": 40, "oxygens_on_one_Si": 16, "O_O_bonds": 0}, "structure_from_the_learned_potentials": {"cell_angstrom": [10.5, 10.5, 30.0], "elements": "O O O O O O O O O O Si O O Si O Si O Si Si Si O O Si O Si Si O O O O O O O O O Si Si Si Si O O O O Si Si Si Si O O O O O O Si O Si Si Si O Si Si O O O Si O O O O O O O O O Hf O O Hf O O O O Hf Hf O Hf Hf O O O O O O O Hf Hf Hf O O O Hf O O O O Hf O O O O O Hf Hf O O O O Hf O O O Hf Hf O O Hf Hf O O O Hf O Hf O O Hf Hf O Hf O Hf O O O Zr O O O O O O O Nd O O Zr O Nd Zr O O O Zr O Zr O Zr", "tags": "11111101011001100110110011000111111010000000110010101101010001010100000021221212222211112112111112211221111222121222221121212211222221111121221111111111111111111111111", "positions_angstrom": [[7.308, 1.126, 14.664], [0.638, 6.977, 10.802], [9.991, 10.15, 11.342], [1.516, 0.431, 9.807], [9.824, 4.714, 11.185], [2.404, 9.074, 11.492], [4.453, 9.65, 7.106], [6.327, 2.356, 17.232], [8.537, 1.467, 6.658], [8.443, 6.929, 10.895], [3.008, 5.4, 11.889], [7.376, 3.233, 5.345], [0.946, 4.693, 7.347], [4.078, 3.89, 14.094], [5.543, 0.071, 10.888], [6.876, 3.673, 9.268], [5.668, 2.308, 6.87], [8.344, 10.468, 15.155], [1.745, 1.886, 10.495], [7.638, 4.477, 6.386], [7.125, 4.644, 10.562], [6.989, 2.116, 9.794], [7.037, 1.801, 6.13], [3.736, 7.984, 9.166], [0.3, 3.756, 12.082], [0.029, 10.316, 9.818], [4.227, 7.091, 6.759], [0.634, 2.072, 6.938], [2.06, 8.692, 7.24], [0.964, 0.449, 13.585], [4.21, 4.765, 12.745], [3.57, 5.759, 10.408], [9.058, 9.9, 13.807], [1.777, 4.388, 11.869], [10.028, 3.629, 13.48], [10.15, 5.696, 7.37], [10.408, 9.936, 12.914], [1.544, 3.213, 7.676], [5.978, 0.838, 9.517], [6.539, 0.26, 5.753], [0.088, 8.867, 9.072], [5.784, 6.479, 8.735], [7.687, 3.846, 7.884], [4.573, 2.698, 7.996], [7.116, 6.11, 11.395], [4.682, 6.822, 9.877], [0.469, 8.68, 7.49], [9.09, 5.178, 6.245], [2.474, 6.735, 12.651], [5.279, 3.87, 8.91], [7.738, 9.097, 15.822], [10.352, 9.984, 6.714], [3.059, 1.63, 11.402], [1.022, 5.608, 17.079], [9.738, 0.863, 8.845], [1.5, 7.81, 11.926], [5.798, 6.813, 7.128], [9.791, 6.141, 10.419], [4.536, 1.378, 8.952], [9.944, 0.983, 7.244], [3.575, 8.362, 7.576], [5.74, 6.965, 11.129], [6.461, 5.6, 6.299], [0.462, 2.274, 11.442], [6.073, 9.755, 6.97], [4.364, 4.872, 15.36], [9.519, 5.755, 8.864], [6.605, 8.215, 6.818], [3.15, 3.108, 7.335], [6.627, 10.364, 8.385], [1.504, 2.949, 9.264], [10.481, 7.232, 6.973], [4.626, 1.366, 22.838], [2.117, 6.884, 16.902], [1.124, 8.087, 24.227], [1.121, 9.341, 22.644], [3.654, 1.945, 16.399], [6.373, 5.502, 23.127], [7.581, 6.78, 16.957], [1.126, 6.615, 22.84], [6.372, 4.127, 24.597], [8.12, 9.343, 22.644], [9.873, 5.504, 23.127], [4.626, 2.835, 24.229], [2.274, 9.724, 15.918], [7.323, 4.287, 17.368], [8.032, 4.148, 20.547], [8.126, 0.489, 18.882], [8.123, 6.618, 22.837], [6.275, 10.379, 20.882], [4.137, 1.854, 19.106], [1.127, 4.089, 22.647], [5.536, 5.141, 18.149], [9.886, 8.25, 20.135], [1.45, 8.851, 17.51], [1.034, 9.576, 20.5], [2.677, 2.709, 18.049], [2.875, 1.688, 24.655], [2.873, 4.128, 24.606], [1.133, 1.871, 16.825], [6.038, 1.309, 19.042], [9.869, 1.689, 24.654], [2.875, 6.939, 24.655], [2.092, 4.424, 16.78], [9.35, 0.661, 16.208], [6.408, 8.516, 17.285], [4.756, 7.543, 16.514], [6.373, 9.379, 24.603], [8.124, 1.37, 22.829], [4.624, 6.617, 22.836], [2.856, 10.39, 21.014], [9.871, 0.253, 23.128], [4.664, 5.41, 20.174], [6.372, 6.936, 24.654], [9.873, 6.938, 24.653], [4.63, 9.342, 22.642], [4.621, 4.09, 22.646], [2.873, 0.253, 23.127], [8.118, 5.37, 18.971], [2.821, 5.471, 21.069], [1.123, 1.365, 22.844], [4.418, 9.237, 20.355], [4.625, 8.087, 24.227], [9.887, 0.213, 21.026], [2.874, 9.38, 24.596], [8.124, 2.837, 24.223], [3.896, 5.677, 17.031], [4.509, 8.76, 13.256], [8.124, 4.095, 22.641], [6.378, 1.686, 24.652], [8.123, 8.087, 24.228], [9.872, 4.13, 24.599], [6.376, 0.25, 23.127], [5.438, 10.017, 16.061], [7.539, 8.31, 19.04], [1.188, 4.576, 20.296], [8.233, 9.678, 20.403], [0.55, 5.729, 18.673], [1.124, 2.838, 24.232], [7.72, 4.466, 15.467], [2.874, 5.5, 23.132], [9.868, 9.38, 24.6], [0.641, 10.396, 18.649], [6.48, 5.312, 21.035], [9.141, 7.068, 18.582], [10.214, 5.626, 16.192], [6.784, 2.71, 20.169], [2.674, 3.102, 14.184], [0.426, 8.367, 13.037], [5.381, 2.9, 14.068], [3.252, 4.577, 18.852], [1.103, 2.826, 19.39], [7.747, 3.43, 13.418], [8.825, 3.132, 18.206], [10.16, 8.112, 17.19], [3.893, 10.348, 12.032], [9.881, 5.03, 20.999], [8.695, 6.748, 14.974], [4.029, 9.027, 15.063], [2.386, 8.571, 19.28], [7.365, 5.74, 12.952], [5.292, 9.777, 18.624], [5.433, 1.487, 15.548], [3.848, 0.528, 14.148], [2.057, 1.404, 15.02], [4.714, 7.324, 19.982], [9.878, 1.464, 17.933]]}, "structure_after_r2SCAN": {"cell_angstrom": [10.5, 10.5, 30.0], "elements": "O O O O O O O O O O Si O O Si O Si O Si Si Si O O Si O Si Si O O O O O O O O O Si Si Si Si O O O O Si Si Si Si O O O O O O Si O Si Si Si O Si Si O O O Si O O O O O O O O O Hf O O Hf O O O O Hf Hf O Hf Hf O O O O O O O Hf Hf Hf O O O Hf O O O O Hf O O O O O Hf Hf O O O O Hf O O O Hf Hf O O Hf Hf O O O Hf O Hf O O Hf Hf O Hf O Hf O O O Zr O O O O O O O Nd O O Zr O Nd Zr O O O Zr O Zr O Zr", "tags": "11111101011001100110110011000111111010000000110010101101010001010100000021221212222211112112111112211221111222121222221121212211222221111121221111111111111111111111111", "positions_angstrom": [[7.232, 1.102, 14.499], [0.595, 6.935, 10.79], [9.915, 10.1, 11.294], [1.51, 0.413, 9.803], [9.75, 4.691, 11.202], [2.301, 9.048, 11.48], [4.453, 9.65, 7.106], [6.199, 2.324, 17.018], [8.537, 1.467, 6.658], [8.4, 6.92, 10.867], [2.94, 5.379, 11.806], [7.376, 3.233, 5.345], [0.946, 4.693, 7.347], [4.052, 3.83, 13.92], [5.562, 0.066, 10.879], [6.876, 3.673, 9.268], [5.668, 2.308, 6.87], [8.246, 10.444, 15.029], [1.73, 1.878, 10.476], [7.638, 4.477, 6.386], [7.108, 4.627, 10.576], [6.993, 2.114, 9.779], [7.037, 1.801, 6.13], [3.736, 7.984, 9.166], [0.245, 3.702, 12.051], [0.018, 10.309, 9.808], [4.227, 7.091, 6.759], [0.634, 2.072, 6.938], [2.06, 8.692, 7.24], [0.805, 0.411, 13.51], [4.18, 4.74, 12.597], [3.5, 5.762, 10.331], [8.932, 9.766, 13.714], [1.704, 4.374, 11.801], [9.988, 3.489, 13.438], [10.15, 5.696, 7.37], [10.302, 9.852, 12.858], [1.544, 3.213, 7.676], [5.978, 0.838, 9.517], [6.539, 0.26, 5.753], [0.088, 8.867, 9.072], [5.784, 6.479, 8.735], [7.687, 3.846, 7.884], [4.573, 2.698, 7.996], [7.083, 6.099, 11.383], [4.658, 6.801, 9.861], [0.469, 8.68, 7.49], [9.09, 5.178, 6.245], [2.431, 6.697, 12.625], [5.279, 3.87, 8.91], [7.634, 9.092, 15.714], [10.352, 9.984, 6.714], [3.047, 1.646, 11.368], [0.916, 5.623, 16.732], [9.738, 0.863, 8.845], [1.44, 7.769, 11.916], [5.798, 6.813, 7.128], [9.745, 6.113, 10.423], [4.536, 1.378, 8.952], [9.944, 0.983, 7.244], [3.575, 8.362, 7.576], [5.695, 6.925, 11.127], [6.461, 5.6, 6.299], [0.42, 2.238, 11.382], [6.073, 9.755, 6.97], [4.367, 4.783, 15.204], [9.519, 5.755, 8.864], [6.605, 8.215, 6.818], [3.15, 3.108, 7.335], [6.627, 10.364, 8.385], [1.504, 2.949, 9.264], [10.481, 7.232, 6.973], [4.498, 1.375, 22.556], [2.009, 6.902, 16.622], [0.996, 8.096, 23.946], [0.993, 9.35, 22.362], [3.552, 1.898, 16.217], [6.244, 5.511, 22.845], [7.433, 6.755, 16.77], [0.998, 6.624, 22.558], [6.244, 4.136, 24.316], [7.992, 9.352, 22.363], [9.745, 5.513, 22.845], [4.497, 2.844, 23.947], [2.171, 9.742, 15.744], [7.151, 4.26, 17.196], [7.922, 4.119, 20.272], [7.99, 0.491, 18.655], [7.995, 6.627, 22.555], [6.147, 10.392, 20.627], [3.991, 1.814, 18.9], [0.998, 4.098, 22.366], [5.386, 5.112, 17.949], [9.776, 8.249, 19.9], [1.287, 8.829, 17.259], [0.91, 9.578, 20.237], [2.556, 2.692, 17.845], [2.747, 1.697, 24.373], [2.745, 4.138, 24.324], [1.006, 1.901, 16.626], [5.901, 1.309, 18.833], [9.74, 1.698, 24.373], [2.747, 6.948, 24.373], [2.005, 4.434, 16.508], [9.253, 0.661, 16.055], [6.269, 8.48, 17.107], [4.636, 7.498, 16.296], [6.245, 9.388, 24.321], [7.996, 1.38, 22.547], [4.495, 6.626, 22.554], [2.727, 10.391, 20.741], [9.743, 0.262, 22.846], [4.546, 5.396, 19.939], [6.244, 6.945, 24.372], [9.745, 6.948, 24.371], [4.501, 9.351, 22.36], [4.492, 4.099, 22.364], [2.745, 0.262, 22.845], [7.963, 5.378, 18.739], [2.677, 5.508, 20.792], [0.994, 1.374, 22.562], [4.28, 9.223, 20.096], [4.497, 8.096, 23.945], [9.768, 0.231, 20.749], [2.746, 9.389, 24.314], [7.995, 2.846, 23.942], [3.771, 5.653, 16.8], [4.487, 8.729, 13.095], [7.995, 4.104, 22.36], [6.25, 1.695, 24.37], [7.994, 8.096, 23.946], [9.744, 4.139, 24.317], [6.248, 0.259, 22.845], [5.32, 9.954, 15.841], [7.411, 8.289, 18.846], [1.062, 4.606, 20.001], [8.105, 9.677, 20.156], [0.396, 5.693, 18.32], [0.995, 2.848, 23.95], [7.667, 4.445, 15.348], [2.746, 5.51, 22.85], [9.74, 9.389, 24.318], [0.508, 10.388, 18.389], [6.37, 5.325, 20.765], [9.014, 7.049, 18.39], [10.199, 5.654, 15.732], [6.563, 2.756, 19.944], [2.639, 3.068, 14.009], [0.345, 8.295, 13.023], [5.341, 2.827, 13.858], [3.107, 4.542, 18.626], [0.954, 2.817, 19.163], [7.722, 3.429, 13.391], [8.656, 3.126, 18.155], [10.004, 8.059, 16.95], [3.847, 10.318, 11.924], [9.759, 5.087, 20.705], [8.555, 6.825, 14.823], [3.897, 8.956, 14.883], [2.245, 8.561, 19.015], [7.356, 5.756, 12.941], [5.164, 9.774, 18.388], [5.314, 1.416, 15.344], [3.736, 0.472, 13.976], [1.94, 1.406, 14.855], [4.581, 7.313, 19.693], [9.769, 1.492, 17.779]]}, "notes_on_the_results": {"known_limit": "Where our DFT code holds a lanthanide's 4f shell in the core, it uses pslibrary's PAW files with an added f projector. That projector was set by agreement with VASP, so a repeat in VASP isn't wholly independent. "}, "run_times": ["melt and quench of 2 cells with the learned potential PET-MAD, 64 runs (167 atoms): 2,151 to 5,577 s each on 4 vCPUs (AMD EPYC, Intel Xeon).", "r²SCAN relaxation in our DFT code, 128 runs (167 atoms): 138 to 775 s each on 16 vCPUs (AMD EPYC, Intel Xeon).", "HSE06 single point in our DFT code, 4 runs (167 atoms): 468 to 963 s each on 16 vCPUs (AMD EPYC, Intel Xeon)."]}